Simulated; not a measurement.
{"material": "Al0.67Sc0.33N with Be on 12.5% of the cation sites and compensating vacancies on 4.17% of the N sites, stress-free", "series": ["Wurtzites with 6 Be on cation sites and 2 anion vacancies, in a cell of 48 formula units, stress-free: the host changes", "Al0.67Sc0.33N with 6 X on cation sites and 2 anion vacancies, in a cell of 48 formula units, stress-free: the element X changes", "Al0.67Sc0.33N with 3n Be on cation sites and n anion vacancies, in a cell of 48 formula units, stress-free: the number n changes"], "method": "Plane-wave PAW DFT in our DFT code, with static nuclei, in a neutral periodic cell of 48 formula units, Al26Sc16Be6N46. Structures were searched with the learned potential PET-MAD, which also proposed the steps, and relaxed on r²SCAN+rVV10's forces at the k-point (¼, ¼, ¼). Values in r²SCAN, PBEsol and LDA are each relaxed again in that functional, on its own lattice, and HSE06's are single points on the r²SCAN+rVV10 structures. Energies, gaps and charges are taken on four k-points that include Γ, after a search for lower electronic states, which also tries spin in the main method, and in the others if the gap is narrow. A gap is between the last filled and the first empty level there, a defect's included. The smooth cutoff is centred at 570 eV, or 510 eV in HSE06. The cell's size and c/a are free, and it keeps its hexagonal or cubic shape. The cations are in one fixed quasi-random arrangement. Coordinations are Hoppe's effective ones, with their weighted bond lengths. PET-MAD tried each compensating vacancy or guest anion on each site in turn, separately in each stress-free phase. The layered structure is the wurtzite's own cell, relaxed with each column's mean buckling held at zero, so it needn't be a minimum. Rock salt and zinc blende have a quasi-random arrangement of their own. Two cells' levels are lined up by the mean electrostatic potential at their N atoms. There is no vibrational, surface or interface energy.", "known_errors": ["The checks against measurements give mean differences, for r²SCAN+rVV10 unless another method is named. Our marks were set beforehand. A value's is in brackets, and changes between compositions or stresses have to be within 50% of their size, with 80% going the right way.", "The lattice constant a, against AlScN and GaScN films: 0.8% off on 13 values (mark 1%); the changes are 31% off; 9 of 9 go the right way. This met our marks.", "The ratio c/a, against AlScN, AlBN, GaScN and ZnMgO films: 0.9% off on 20 values (mark 1.5%); the changes are 33% off; 12 of 12 go the right way. This met our marks.", "The HSE06 gap, against AlScN, AlBN, AlYN and ZnMgO films: 12% off on 13 values (mark 10%); the changes are 39% off; 7 of 8 go the right way. This missed our marks.", "The dopant's share past which rock salt is lower than wurtzite, against where it first appears in films: 33% off on 4 values (mark 25%). This missed our marks. It's 49% against 35 to 40% in AlScN, 37% against 58% in ZnMgO, and 19% against 30% in AlCrN.", "Other dopants weren't checked, nor the effects of vacancies or strain.", "VASP's r²SCAN+rVV10 differs by 1% on 7 energies (of 339 meV per formula unit on average).", "In undoped crystals, on 33 energies (of 350 meV per formula unit on average), the differences from the RPA are 3% for r²SCAN+rVV10, 5% for r²SCAN, 9% for PBEsol, 6% for LDA and 4% for HSE06.", "A doped cell's stress-free phases are searched twice, the second time harder. So a lower form may remain.", "Another quasi-random arrangement of the dopants changed 36 energies between phases by 5% on average, and 27 meV per formula unit at most."], "energy_over_the_wurtzite_phase_meV_per_formula_unit": {"layered hexagonal (held flat)": {"r²SCAN+rVV10": 104.7, "r²SCAN": 112.8, "PBEsol": 72.8, "LDA": 68.1, "HSE06": 105.6, "methods_agree_on_the_sign": "yes"}, "rock salt": {"r²SCAN+rVV10": 81.8, "r²SCAN": 118.1, "PBEsol": 21.1, "LDA": 1.0, "HSE06": 90.9, "methods_agree_on_the_sign": "too close to tell"}, "zinc blende": {"r²SCAN+rVV10": 99.6, "r²SCAN": 97.1, "PBEsol": 94.4, "LDA": 99.7, "HSE06": 101.8, "methods_agree_on_the_sign": "yes"}}, "lowest_of_these": {"r²SCAN+rVV10": "wurtzite", "r²SCAN": "wurtzite", "PBEsol": "wurtzite", "LDA": "wurtzite or rock salt (within 2 meV)", "HSE06": "wurtzite"}, "changes": {"from": "AlN with Sc on 33.3% of the cation sites, stress-free", "the layered hexagonal (held flat) phase's energy over the wurtzite phase's, in meV per formula unit": {"r²SCAN+rVV10": 29.1, "r²SCAN": 26.5, "PBEsol": 32.1, "LDA": 37.1, "HSE06": 31.5, "methods_agree_on_the_sign": "yes"}, "the rock salt phase's energy over the wurtzite phase's, in meV per formula unit": {"r²SCAN+rVV10": -20.1, "r²SCAN": -29.3, "PBEsol": -5.3, "LDA": -2.3, "HSE06": -18.1, "methods_agree_on_the_sign": "yes"}, "the zinc blende phase's energy over the wurtzite phase's, in meV per formula unit": {"r²SCAN+rVV10": -4.0, "r²SCAN": -5.0, "PBEsol": -4.5, "LDA": -3.5, "HSE06": -5.1, "methods_agree_on_the_sign": "yes"}, "the wurtzite phase's gap, in eV": {"r²SCAN+rVV10": -1.92, "r²SCAN": -1.9, "PBEsol": -1.77, "LDA": -1.75, "HSE06": -2.1, "methods_agree_on_the_sign": "yes"}, "the wurtzite phase's last filled and first empty levels, in eV": {"HSE06": [0.41, -1.69]}}, "phases": {"wurtzite": {"search": "PET-MAD relaxed 235 starts, of which 196 kept this phase, and r²SCAN+rVV10 refined 12.", "r²SCAN+rVV10": {"a_A": 3.272, "c_A": 4.854, "c_over_a": 1.484, "mean_u": 0.4147, "least_and_most_buckling_of_a_column_A": [-0.07, 0.68], "volume_per_cation_site_A3": 22.5, "by_element": {"Al": {"coordination": 3.9, "bond_A": 1.896, "bader_charge_e": 2.49}, "Sc": {"coordination": 4.0, "bond_A": 2.086, "bader_charge_e": 1.88}, "Be": {"coordination": 3.1, "bond_A": 1.731, "bader_charge_e": 1.72}, "N": {"coordination": 3.6, "bond_A": 1.906, "bader_charge_e": -2.29}}}, "r²SCAN": {"a_A": 3.274, "c_A": 4.875}, "PBEsol": {"a_A": 3.28, "c_A": 4.817}, "LDA": {"a_A": 3.258, "c_A": 4.757}, "gap_eV": {"r²SCAN+rVV10": 1.78, "r²SCAN": 1.85, "PBEsol": 1.42, "LDA": 1.39, "HSE06": 2.48}, "lowest_sites_found": [{"what": "anion vacancy", "bonded_sites": ["Al", "Al", "Be", "Be"], "nearest_dopant_A": 2.0, "nearest_vacancy_A": 4.5}, {"what": "anion vacancy", "bonded_sites": ["Al", "Al", "Be", "Sc"], "nearest_dopant_A": 2.0, "nearest_vacancy_A": 4.5}]}, "layered hexagonal (held flat)": {"r²SCAN+rVV10": {"a_A": 3.405, "c_A": 4.303, "c_over_a": 1.264, "mean_u": 0.5, "least_and_most_buckling_of_a_column_A": [0.0, 0.0], "volume_per_cation_site_A3": 21.61, "by_element": {"Al": {"coordination": 4.3, "bond_A": 1.951, "bader_charge_e": 2.5}, "Sc": {"coordination": 4.6, "bond_A": 2.099, "bader_charge_e": 1.87}, "Be": {"coordination": 2.8, "bond_A": 1.778, "bader_charge_e": 1.73}, "N": {"coordination": 4.2, "bond_A": 1.969, "bader_charge_e": -2.29}}}, "r²SCAN": {"a_A": 3.41, "c_A": 4.314}, "PBEsol": {"a_A": 3.411, "c_A": 4.279}, "LDA": {"a_A": 3.384, "c_A": 4.237}, "gap_eV": {"r²SCAN+rVV10": 0.98, "r²SCAN": 1.04, "PBEsol": 0.69, "LDA": 0.69, "HSE06": 1.6}, "last_filled_and_first_empty_levels'_shifts_from_the_wurtzite_phase_eV": {"HSE06": [0.88, -0.01]}}, "rock salt": {"search": "PET-MAD relaxed 171 starts, of which 171 kept this phase, and r²SCAN+rVV10 refined 17.", "r²SCAN+rVV10": {"a_A": 4.227, "volume_per_cation_site_A3": 18.88, "by_element": {"Al": {"coordination": 5.4, "bond_A": 2.04, "bader_charge_e": 2.51}, "Sc": {"coordination": 5.7, "bond_A": 2.167, "bader_charge_e": 1.89}, "Be": {"coordination": 3.0, "bond_A": 1.723, "bader_charge_e": 1.72}, "N": {"coordination": 4.9, "bond_A": 2.02, "bader_charge_e": -2.3}}}, "r²SCAN": {"a_A": 4.235}, "PBEsol": {"a_A": 4.221}, "LDA": {"a_A": 4.185}, "gap_eV": {"r²SCAN+rVV10": 1.98, "r²SCAN": 2.01, "PBEsol": 1.5, "LDA": 1.44, "HSE06": 2.73}, "last_filled_and_first_empty_levels'_shifts_from_the_wurtzite_phase_eV": {"HSE06": [0.61, 0.86]}, "lowest_sites_found": [{"what": "anion vacancy", "bonded_sites": ["Al", "Al", "Al", "Al", "Al", "Be"], "nearest_dopant_A": 2.1, "nearest_vacancy_A": 5.2}, {"what": "anion vacancy", "bonded_sites": ["Al", "Al", "Be", "Be", "Be", "Sc"], "nearest_dopant_A": 2.1, "nearest_vacancy_A": 5.2}]}, "zinc blende": {"search": "PET-MAD relaxed 171 starts, of which 170 kept this phase, and r²SCAN+rVV10 refined 6.", "r²SCAN+rVV10": {"a_A": 4.505, "volume_per_cation_site_A3": 22.86, "by_element": {"Al": {"coordination": 3.9, "bond_A": 1.899, "bader_charge_e": 2.48}, "Sc": {"coordination": 3.9, "bond_A": 2.074, "bader_charge_e": 1.86}, "Be": {"coordination": 3.1, "bond_A": 1.729, "bader_charge_e": 1.71}, "N": {"coordination": 3.6, "bond_A": 1.907, "bader_charge_e": -2.27}}}, "r²SCAN": {"a_A": 4.513}, "PBEsol": {"a_A": 4.504}, "LDA": {"a_A": 4.466}, "gap_eV": {"r²SCAN+rVV10": 1.97, "r²SCAN": 2.04, "PBEsol": 1.68, "LDA": 1.67, "HSE06": 2.73}, "last_filled_and_first_empty_levels'_shifts_from_the_wurtzite_phase_eV": {"HSE06": [-0.2, 0.05]}, "lowest_sites_found": [{"what": "anion vacancy", "bonded_sites": ["Al", "Be", "Be", "Be"], "nearest_dopant_A": 2.0, "nearest_vacancy_A": 5.5}, {"what": "anion vacancy", "bonded_sites": ["Al", "Be", "Sc", "Sc"], "nearest_dopant_A": 2.0, "nearest_vacancy_A": 5.5}]}}, "r²SCAN+rVV10_structure_of_the_wurtzite_phase": {"cell_A": [[9.815, 0.0, 0.0], [0.0, 11.333, 0.0], [0.0, 0.0, 9.708]], "fractional_positions": {"Al": "0.0032 0.0123 0.0078; 0.1675 0.2424 0.0036; 0.0038 0.1616 0.2649; 0.9981 0.0117 0.5073; 0.9967 0.1821 0.7545; 0.1601 0.9229 0.2553; 0.9866 0.5069 0.4407; 0.9898 0.6902 0.7167; 0.1635 0.9289 0.7537; 0.3388 0.1674 0.2734; 0.5081 0.4090 0.2646; 0.5196 0.2468 0.5074; 0.3430 0.4947 0.0121; 0.4706 0.7610 0.0160; 0.5137 0.9181 0.2626; 0.5066 0.7487 0.5076; 0.5102 0.9120 0.7471; 0.8361 0.2411 0.0042; 0.6745 0.1593 0.2631; 0.6809 0.9952 0.5058; 0.8363 0.2537 0.5117; 0.6756 0.1664 0.7516; 0.8447 0.9130 0.2607; 0.6853 0.4918 0.5119; 0.6816 0.6669 0.6835; 0.8419 0.9315 0.7480", "Sc": "0.1633 0.4047 0.2385; 0.9941 0.4943 0.9938; 0.1481 0.7534 0.9925; 0.1489 0.7540 0.4871; 0.3369 0.0053 0.9957; 0.5016 0.2525 0.9950; 0.3403 0.9959 0.4896; 0.3254 0.1747 0.7160; 0.5115 0.4260 0.7460; 0.3319 0.6659 0.2487; 0.3225 0.4832 0.4994; 0.3284 0.6670 0.7435; 0.6780 0.9979 0.0010; 0.8241 0.4085 0.2315; 0.8262 0.7519 0.9646; 0.6837 0.6663 0.2646", "Be": "0.1170 0.2781 0.5275; 0.2021 0.3932 0.7827; 0.9920 0.6797 0.2163; 0.7915 0.3938 0.7850; 0.6580 0.4574 0.0234; 0.8378 0.7607 0.5216", "N": "0.9996 0.0023 0.2024; 0.1716 0.2254 0.1982; 0.9980 0.1751 0.4590; 0.1379 0.4109 0.4468; 0.0034 0.0153 0.7007; 0.1443 0.2751 0.6998; 0.0014 0.1721 0.9494; 0.1809 0.4085 0.9651; 0.9923 0.5263 0.2157; 0.1444 0.7549 0.2189; 0.9738 0.6533 0.5233; 0.1506 0.9299 0.4471; 0.1562 0.7684 0.7112; 0.9904 0.6536 0.9076; 0.1573 0.9292 0.9506; 0.3421 0.9969 0.2246; 0.5080 0.2442 0.2157; 0.3521 0.1754 0.4692; 0.5228 0.4115 0.4634; 0.3397 0.9867 0.7092; 0.5191 0.2488 0.7051; 0.3247 0.1737 0.9365; 0.5081 0.4311 0.9570; 0.3468 0.4869 0.2149; 0.5119 0.7595 0.1980; 0.3413 0.6703 0.4672; 0.5251 0.9056 0.4550; 0.3141 0.4883 0.7129; 0.5168 0.7472 0.7043; 0.3334 0.6608 0.9738; 0.5095 0.9004 0.9414; 0.6758 0.9963 0.2150; 0.8381 0.2290 0.1976; 0.6797 0.1613 0.4580; 0.8326 0.4115 0.4442; 0.6723 0.0023 0.7041; 0.8298 0.2599 0.7079; 0.6785 0.1669 0.9448; 0.8110 0.4048 0.9635; 0.6515 0.4992 0.1887; 0.8486 0.7560 0.1825; 0.6757 0.6638 0.4817; 0.8434 0.9103 0.4586; 0.7027 0.5045 0.7069; 0.8230 0.7689 0.7155; 0.8573 0.9242 0.9415"}}, "run_times": ["one phase's search with PET-MAD, and its r²SCAN+rVV10 relaxations in our DFT code, 6 runs (94 atoms): 505 to 3,728 s each on 8 vCPUs (AMD EPYC, Intel Xeon).", "one route's r²SCAN+rVV10 relaxations and elastic bands in our DFT code, with starts and steps from PET-MAD (94 atoms): 671 s on 8 vCPUs (Intel Xeon).", "r²SCAN+rVV10 single points in our DFT code, with a search for lower electronic states and Bader charges (94 atoms): 921 s on 8 vCPUs (Intel Xeon).", "the phases, bands and saddle relaxed again in r²SCAN, in our DFT code, with steps from PET-MAD (94 atoms): 1,597 s on 8 vCPUs (Intel Xeon).", "r²SCAN single points in our DFT code, with a search for lower electronic states (94 atoms): 390 s on 8 vCPUs (Intel Xeon).", "the phases, bands and saddle relaxed again in PBEsol, in our DFT code, with steps from PET-MAD (94 atoms): 662 s on 8 vCPUs (AMD EPYC).", "PBEsol single points in our DFT code, with a search for lower electronic states (94 atoms): 560 s on 8 vCPUs (Intel Xeon).", "the phases, bands and saddle relaxed again in LDA, in our DFT code, with steps from PET-MAD (94 atoms): 1,039 s on 8 vCPUs (Intel Xeon).", "LDA single points in our DFT code, with a search for lower electronic states (94 atoms): 295 s on 8 vCPUs (Intel Xeon).", "HSE06 single points in our DFT code, with a search for lower electronic states (94 atoms): 2,430 s on 16 vCPUs (AMD EPYC)."]}